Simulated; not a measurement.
{"formula": "GdNiO3", "space_group": "Pnma", "property": "a calculation that gave no result", "of": {"calculation": "a search for hops in a learned potential", "settings": {"ion": "O", "by": "interstitial"}}, "method": {"name": "a search for hops in a learned potential, for the crystal as relaxed in r²SCAN+U (U = 2.4 eV on Ni)", "program": "UPET 0.3.1, and the DFT code"}, "notes": ["The remaining notes are on the crystal's structure and ground state.", "r²SCAN+U can choose the wrong magnetic order, or give one to a crystal that really has none."], "caution": "The crystal's structure or ground state is in some doubt; see the notes after the results.", "structure": {"cell": {"a": 5.493, "b": 7.51, "c": 5.261}, "sites": [["Gd", "4c", 0.064, 0.25, 0.4844], ["Ni", "4a", 0, 0, 0], ["O", "4c", 0.4779, 0.25, 0.5901], ["O", "8d", 0.2017, 0.5467, 0.7018]], "relaxed_in": "r²SCAN+U (U = 2.4 eV on Ni)", "starting_structure": "a calculated one from the Materials Project"}, "ground_state": {"method": "r²SCAN+U", "program": "dft", "energy_above_hull_meV_per_atom": 0, "magnetic_order": "ferromagnetic", "kind_of_order_is_decided_in_this_method": false}, "notes_on_the_results": {"notes": ["No barrier is given for interstitial O, since the search in the learned potential failed to reach the saddle of a hop that may decide the barrier. So DFT had no sound path to calculate. The search ran in the learned potential PET-OMat, in a supercell of 80 atoms that repeats every 10.5 Å, with the crystal's lattice held. The interstitial and its saddles were then relaxed again in a cell of 320 atoms (15.2 Å), whose energies are given. The interstitial can rest in several forms. Form A is at (0.21, 0.12, 0.15), with 1 Ni at 1.84 Å and 1 O at 1.38 Å. Form B, which is 0.08 eV higher, is at (0.30, 0.02, 0.06), with 1 Ni at 1.85 Å and 1 O at 1.38 Å. Form C, which is 0.12 eV higher, is at (0.11, 0.20, 0.89), with 1 Ni at 1.85 Å and 1 O at 1.39 Å. Form D, which is 0.16 eV higher, is at (0.25, 0.03, 0.33), with 1 Ni at 1.82 Å and 1 O at 1.40 Å. Energies are counted from the interstitial's lowest form. The interstitial's lowest hops are one from form B to form D, of 0.77 Å, with its saddle at 0.22 eV; one from form A to form B, in which 2 atoms move, but not in step, by 2.45 and 0.77 Å, at 0.50 eV; one from form A to form D, of 0.79 Å, at 0.50 eV; one from form A to form C, in which 2 atoms move, but not in step, by 2.93 and 0.79 Å, at 0.76 eV; one from form D to form D, of 2.05 Å, at 1.09 eV. Of 40 candidate hops, 13 were followed to a saddle. As the potential relaxes them, without DFT, the hops that it followed to a saddle cross the crystal along a at 0.50 eV, which is at best an upper limit. That figure doesn't count as a value. Halfway along, and roughly relaxed by the potential in the smaller cell, one hop whose saddle wasn't reached lies at 1.24 eV. The search broke down there, so that is no result. Its band had its highest image at 7.08 eV when given up, which is no result either. Every barrier, place, length and energy here, but the perfect crystal's, comes from structures that the learned potential relaxed and DFT didn't. Fixed settings of the search for hops, unless a run says otherwise: BFGS relaxes the defect's forms to 0.015 eV/Å or for 150 steps, whichever comes first. Each hop is first relaxed halfway along, in up to 5 of the roomiest ways past the atoms in between. Only hops that may bear on a barrier, and a few more, get a band, by one of those ways. Another way gets one only if its middle lies below that band's top, so a lower way can be missed. A band starts with 5 to 9 images between its ends, and has springs of 1 eV/Å² and the improved tangent. FIRE moves it to 0.3 eV/Å or for 25 steps, and then, with its top image climbing and looser limits for the others, to 0.04 eV/Å or for 80 steps. A band that passes a resting place is split there. A top image that hasn't settled is then moved on its own, by BFGS. A hop is given up if its ends relax to other places, if over 0.12 eV/Å is left on its top image, or if an atom jumps over 2.2 Å between images. In a larger cell BFGS relaxes each form and saddle to 0.01 eV/Å or for 110 steps, with a saddle kept from moving along its band. Any band still running 120 minutes into the search is stopped, and so is any relaxation at 180 minutes. Within one search, any second potential only recalculates the energies, with no atom moved, and its figures aren't given here.", "The remaining notes are on the crystal's structure and ground state.", "Learned potentials relaxed some other structures of this formula and put them higher, and DFT didn't calculate them, so one may still be lower.", "The magnetic order is undecided, since the lowest states are too close to rank with confidence.", "The crystal comes out as a metal with its U, which suits insulators: a U favours moments, and an order of charges or orbitals that would open a gap can be missed."]}, "run_times": {"this_calculation": ["The learned potential PET-OMat, relaxations and nudged elastic bands for an interstitial's hops, then single points of the smaller cell in MACE-MPA-0 (81 atoms, at least 13 paths, minima and saddles relaxed again with 321 atoms): 84 min on 16 vCPUs (AMD EPYC)."]}}